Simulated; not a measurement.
{"formula": "Fe2Pt8Au", "space_group": "C2/m", "property": "orbital make-up of the electronic states", "method": {"name": "r²SCAN, with Löwdin's projections of the states", "program": "our DFT code", "known_error": "In our tests on 61 crystals, our DFT code and VASP agreed within 0.05 eV on a centre and 1 point on a share nine times in ten, but another choice of orbitals often changes a share by 10 to 60% of itself, and typically moves a centre by 0.1 eV, or by 0.3 for an early metal's d and 0.7 for a metal's p."}, "notes": ["Our DFT code projects the states on free atoms' orbitals, made orthogonal by Löwdin's method, and our own script averages over energy, so counts and shares are approximate.", "A shell's centre is the mean energy of the middle 80% of its filled states, over all its element's atoms, and its marks are the means around their 10% and 90% points. Its count includes its share of the bonds, so a formally empty shell has one too.", "Energies are from the Fermi level, and states are counted down to −12 eV. A shell may have gaps between its marks, so its centre is a mean and needn't be a level. Weight in a distant band can pull a mark far out, and the centre too.", "Densities of states are of both spins, and are converged to about 5%, except beside narrow peaks and in dips. Those at the Fermi level are averaged over about 0.1 eV, so beside a steep edge they take in its tail.", "The rest of the states lies in shells that aren't named, such as most elements' outer s, or in no orbital, as between the atoms. Most metals' empty p shells aren't projected on, so their neighbours' counts and shares take in part of that weight.", "These states are calculated without spin–orbit coupling, which would split Au 5d and Pt 5d.", "The remaining notes are on the crystal's structure and ground state.", "r²SCAN puts the magnetic metals Cr, Fe and Co too low in energy beside many of their compounds, so one that has been made can seem unstable, most of all where that element is among its competing phases.", "r²SCAN can give a metal moments that are too large, or that the real one lacks, and can choose the wrong order."], "structure": {"cell": {"a": 14.084, "b": 3.914, "c": 6.264, "beta": 106.04}, "sites": [["Fe", "4i", 0.2737, 0, 0.3494], ["Pt", "4i", 0.1002, 0, 0.4658], ["Pt", "4i", 0.1829, 0, 0.9156], ["Pt", "4i", 0.353, 0, 0.7899], ["Pt", "4i", 0.4517, 0, 0.2772], ["Au", "2a", 0, 0, 0]], "relaxed_in": "r²SCAN", "starting_structure": "a calculated one from the Alexandria database"}, "values": {"filled_shells": {"Fe 3d": {"electrons_per_atom": 6.4, "centre_eV": -4.0, "lower_mark_eV": -6.0, "upper_mark_eV": -1.3}, "Pt 5d": {"electrons_per_atom": 9.0, "centre_eV": -3.39, "lower_mark_eV": -6.1, "upper_mark_eV": -0.9}, "Au 5d": {"electrons_per_atom": 9.6, "centre_eV": -4.52, "lower_mark_eV": -6.5, "upper_mark_eV": -1.7}}, "states_at_the_fermi_level_per_eV_per_atom": 0.67, "mean_states_per_eV_per_atom_in_ranges_from_the_fermi_level": {"−1.5 to 0 eV": 1.06, "−0.3 to 0 eV": 0.74, "0 to 0.3 eV": 0.67, "0 to 1.5 eV": 0.75}, "shares_at_the_fermi_level_percent": {"Pt 5d": 68, "Fe 3d": 16, "Au 5d": 3, "the rest": 13}, "states_at_the_fermi_level_per_eV_per_atom_of_its_element": {"Fe 3d": 0.59, "Pt 5d": 0.63, "Au 5d": 0.23}}, "ground_state": {"method": "r²SCAN", "program": "our DFT code", "energy_above_hull_meV_per_atom": 57, "magnetic_order": "ferromagnetic"}, "notes_on_the_results": {"notes": ["Within 1.5 eV of the Fermi level the density of states, per eV and atom and averaged over about 0.1 eV, is highest (1.37) at the lower end of that range. Within 1.5 eV of the Fermi level it is lowest (0.52) at the upper end of that range."]}, "run_times": {"this_property": ["Our DFT code, r²SCAN single point with density of states (11 atoms, 600 k-points, 3,564-point k-mesh for the density of states, spin-polarised): 9.1 min on 16 vCPUs (Intel Xeon)."]}}